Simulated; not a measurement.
{"formula": "CoBiSb", "space_group": "Pmn2_1", "property": "optical response and colour of a metal", "method": {"name": "r²SCAN", "program": "dft", "known_error": "In our tests on 21 metals, its reflectance near 633 nm missed the measured one by 4 percentage points in the median, but by 19 to 28 in copper, TiN and AuAl₂, and in an earlier test by 38 in VN."}, "notes": ["The spectrum is that of independent particles, without local fields or spin–orbit coupling. The free electrons' damping isn't calculated, but taken as 0.1 eV. The transitions between bands are smeared by 0.1 eV, and their lifetimes, which would smooth peaks and dips, are left out.", "A reflectance is a flat surface's at normal incidence, and the colour is that of its mirror reflection in daylight. They and ε are means over polarisations. The film is free-standing and has that mean ε, and the sunlight is AM1.5G. The sphere is far smaller than the wavelength, and a value for a range is a mean over photon energy.", "The lowest plasmon is taken as the first energy at which ε₁ rises through zero with an ε₂ under 2, or under 5 if that zero is sharp. The strongest peak of energy loss can lie far higher. Over 8 eV ε₁ often grazes zero, so the plasmon can be many eV wide, and another zero could have counted. Its energy hasn't been tested against measurement.", "The remaining notes are on the crystal's structure and ground state.", "r²SCAN puts the magnetic metals Cr, Fe and Co too low in energy beside many of their compounds, so one that has been made can seem unstable, most of all where that element is among its competing phases."], "values": {"unscreened_plasma_energy_of_free_electrons_eV": 3.26, "least_unscreened_plasma_energy_over_polarisations_eV": 2.4, "polarisation_of_plasmon_and_onset": "along a", "lowest_plasmon_eV": 16.85, "interband_onset_eV": null, "reflectance_percent": {"450 nm": 59, "550 nm": 55, "633 nm": 56, "650 nm": 56}, "permittivity_at_633_nm": {"ε1": 15, "ε2": 30}, "interband_ε2": {"0.5 eV": 12, "0.75 eV": 15, "1 eV": 21, "1.25 eV": 24, "1.5 eV": 25, "2 eV": 29, "3 eV": 30, "5 eV": 8.2}, "colour_CIELAB": {"L*": 79, "a*": 2, "b*": -3, "C*": 3}, "sunlight_absorbed_by_an_opaque_piece_percent": 45, "daylight_through_a_10_nm_film_percent": 14, "width_of_hyperbolic_range_eV": 0.19, "absorption_of_a_small_sphere_in_water_um2_per_um3": {"400 to 700 nm": 7.5, "700 to 1350 nm": 3.0}, "mean_interband_ε2_from_800_to_2500_nm": 20}, "structure": {"cell": {"a": 3.489, "b": 5.664, "c": 6.52}, "sites": [["Co", "2a", 0, 0.2325, 0], ["Bi", "2a", 0, 0.4529, 0.358], ["Sb", "2a", 0, 0.0433, 0.6469]], "relaxed_in": "r²SCAN", "starting_structure": "a calculated one from the Alexandria database"}, "ground_state": {"method": "r²SCAN", "program": "dft", "energy_above_hull_meV_per_atom": 136, "magnetic_order": "none"}, "notes_on_the_results": {"notes": ["The free electrons' plasma energy is 3.26 eV (4.3 along a, 2.7 along b and 2.4 along c). The plasmon is given for light polarised along a, where the crystal conducts best. That polarisation's ε₁ first rises through zero at 0.78 eV, but with an ε₂ of 11 that is too damped to count as a plasmon. The lowest zero that is sharp, or has little loss, is the plasmon at 16.85 eV.", "Up to 8 eV, the mean ε₂ of the transitions between bands has a local peak of 31 at 2.6 eV. For light polarised along a, the ε₂ of the transitions between bands is already over 1 at 0.3 eV, the lowest energy that is looked at, so no onset is given. A clear window, in which it stays under 1 just above the plasmon, is looked for only where the plasmon lies under 5 eV.", "At 633 nm, depending on the polarisation, it reflects 54% along a, 58% along b and 56% along c, a contrast of 4 points.", "The absorption of a small sphere of it in water has no strong, clear peak between 0.5 and 5 eV, but rises to 60 μm² per μm³ by 5 eV. The sphere's plasmon needs ε₁ near −3.5 and a small ε₂.", "From 0.48 eV to 0.67 eV the crystal is hyperbolic: ε₁ is negative for one polarisation and positive for another, and in both larger in size than ε₂. The loss matters least at 0.57 eV, where ε is −29 + 16i along a, 15 + 22i along b and 24 + 14i along c. Its lower end is set by the positive ε₁, and just beyond it ε is 15 + 16i along c. Its upper end is set by the negative ε₁, and just beyond it ε is −11 + 12i along a."]}, "run_times": {"this_property": ["r²SCAN single point with independent-particle optics (6 atoms, 450 k-points, 225-point k-mesh for the optics, 96 bands, k·p interpolation between the k-points): 2.6 min on 4 vCPUs (Intel Xeon)."]}}